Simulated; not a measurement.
{"formula": "CuMgCr4Se8", "space_group": "F-43m", "property": "band gap", "method": {"name": "HSE06, without phonons or spin–orbit coupling", "program": "dft", "known_error": "In our tests HSE06 left no gap in two magnets that are measured to have one of about 1 eV or more."}, "notes": ["The calculation keeps the crystal's symmetry, so it could miss a gap that needs orbitals or charges to order, or atoms to pair.", "The remaining notes are on the crystal's structure and ground state.", "Without a U, r²SCAN can turn an insulating sulfide or selenide with moments into a metal, as r²SCAN did GaV₄S₈ in our tests, though most such metals had no gap in HSE06 either.", "r²SCAN can give a metal moments that are too large, or that the real one lacks, and can choose the wrong order."], "structure": {"cell": {"a": 10.555}, "sites": [["Cu", "4a", 0, 0, 0], ["Mg", "4c", 0.25, 0.25, 0.25], ["Cr", "16e", 0.6263, 0.6263, 0.6263], ["Se", "16e", 0.3872, 0.3872, 0.3872], ["Se", "16e", 0.8674, 0.8674, 0.8674]], "relaxed_in": "r²SCAN", "starting_structure": "a calculated one, made by putting other elements into a structure from the Materials Project or the Crystallography Open Database and relaxing it with the learned potential PET-OMat"}, "values": {"band_gap_eV": 0.0}, "ground_state": {"method": "r²SCAN", "program": "dft", "energy_above_hull_meV_per_atom": 16, "band_gap_eV": 0.0, "magnetic_order": "ferromagnetic"}, "notes_on_the_results": {"notes": ["It isn't counted as a half-metal in HSE06: the minority spin has a gap of 2.05 eV, but the Fermi level lies at or beyond its lower edge.", "The remaining notes are on the crystal's structure and ground state.", "The ground state's Fermi level lies about 0.3 eV below a gap of about 0.8 eV, with 1 hole between them for every 14 atoms."]}, "run_times": {"this_property": ["HSE06 single point with band energies (14 atoms, 4×4×4 k-mesh, bands at 3 k-points, spin-polarised): 4.9 min on 16 vCPUs (AMD EPYC).", "HSE06 single point with band energies (14 atoms, 4×4×4 k-mesh, bands at 3 k-points, spin-polarised): 3.7 min on 32 vCPUs (AMD EPYC).", "PBEsol+U single point, 6 runs (14 atoms, 2×2×2 k-mesh, spin-polarised): 7 to 14 s each on 4 vCPUs (AMD EPYC), summing to 64 s.", "PBEsol+U search for the lowest filling of the orbitals (14 atoms, 2×2×2 k-mesh, spin-polarised, light settings): 6 s on 4 vCPUs (AMD EPYC).", "Together these used 3.4 vCPU-hours."]}}